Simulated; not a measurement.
{"formula": "LaPdAu2", "space_group": "Cmcm", "property": "Bader charges", "method": {"name": "r²SCAN, with Bader's analysis of the density", "program": "our DFT code", "known_error": "In our tests on over 100 crystals, our DFT code's and VASP's mean charges of an element differed by 0.01 e in the median, and by about 0.3 e at most, in perchlorates, where our DFT code's match a calculation with all the electrons."}, "notes": ["A Bader charge is not an oxidation state: in a salt it's usually smaller, and in an alloy it also counts how the atoms share the space.", "Our own script averages the atoms' charges, and gives any maximum of the density on a bond between two like atoms of a non-metal or metalloid to those atoms.", "Electrons between the atoms, as in an electride, count as an atom's unless the density has a maximum there.", "The values leave out spin–orbit coupling."], "values": {"mean_charges_e": {"La": 1.69, "Pd": -0.38, "Au": -0.65}, "mean_basin_volumes_Å3": {"La": 20.7, "Pd": 18.2, "Au": 23.2}}, "structure": {"cell": {"a": 4.397, "b": 10.192, "c": 7.616}, "sites": [["La", "4c", 0, 0.0758, 0.25], ["Pd", "4c", 0, 0.784, 0.25], ["Au", "8f", 0, 0.3682, 0.0559]], "relaxed_in": "r²SCAN", "starting_structure": "a calculated one from the Alexandria database"}, "ground_state": {"method": "r²SCAN", "program": "our DFT code", "energy_above_hull_meV_per_atom": 0, "magnetic_order": "none"}, "run_times": {"this_property": ["Our DFT code, r²SCAN single point with Bader charges (8 atoms, 540 k-points): 33 s on 4 vCPUs (AMD EPYC)."]}}